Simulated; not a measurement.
{"formula": "Nb2FeRu5B2", "space_group": "P4/mbm", "property": "plasma frequency and Fermi velocity", "method": {"name": "r²SCAN", "program": "The DFT code and BoltzTraP2 26.3.1", "known_error": "In our tests on 28 metals, its plasma frequencies missed the measured ones by 13% in the median and were mostly too high, most of all in the magnets Fe and FeSn, at 1.7 and 2.6 times the measured."}, "notes": ["BoltzTraP2 interpolated the bands from 299 irreducible k-points. The sums over the Fermi surface are at 300 K, without spin–orbit coupling. The plasma frequency is Drude's, unscreened. All electrons are taken to have one mean free path λ, which isn't calculated. Correlations that make electrons heavier are left out.", "These are the figures of the magnetic order that is given, and can change much with that order.", "The remaining notes are on the crystal's structure and ground state.", "r²SCAN can give a metal moments that are too large, or that the real one lacks, and can choose the wrong order."], "values": {"plasma_frequency_eV": 3.15, "rms_fermi_velocity_1e5_m_per_s": 3.37, "resistivity_times_mean_free_path_1e-16_ohm_m2": 17.8, "lowest_plasma_frequency_eV": 2.19, "highest_plasma_frequency_eV": 4.48, "resistivity_times_mean_free_path_along_best_axis_1e-16_ohm_m2": 9.63, "resistivity_times_mean_free_path_along_worst_axis_1e-16_ohm_m2": 31.1}, "structure": {"cell": {"a": 9.225, "c": 2.984}, "sites": [["Nb", "4g", 0.1764, 0.6764, 0], ["Fe", "2a", 0, 0, 0], ["Ru", "2c", 0, 0.5, 0.5], ["Ru", "8j", 0.0713, 0.2141, 0.5], ["B", "4g", 0.3752, 0.8752, 0]], "relaxed_in": "r²SCAN", "starting_structure": "a calculated one from the Alexandria database"}, "ground_state": {"method": "r²SCAN", "program": "dft", "energy_above_hull_meV_per_atom": 0, "magnetic_order": "antiferromagnetic"}, "notes_on_the_results": {"notes": ["The plasma frequency is 2.19 eV in the ab plane and 4.48 along c, with a root mean square of 3.15. On their own k-mesh, these sums have 0.42 states per eV and atom at the Fermi level.", "The resistivity times λ is 31.1 × 10⁻¹⁶ Ω m² in the ab plane and 9.63 along c, with a harmonic mean of 17.8."]}, "run_times": {"this_property": ["r²SCAN single point with band energies, 5 runs (20 atoms, 352 k-points, spin-polarised): from 58 s (bands at 112 k-points) to 1.9 min (bands at 299 k-points) on 16 vCPUs, summing to 6.4 min.", "BoltzTraP2, band interpolation and Boltzmann transport, 3 runs (20 atoms): from 4 s (22 bands, 50 irreducible k-points) to 5 s (24 bands, 299 irreducible k-points) on 4 vCPUs (AMD EPYC), summing to 14 s.", "Together these used 1.7 vCPU-hours."]}}